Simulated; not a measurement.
{"formula": "TlH2F3", "space_group": "C2/c", "property": "effective masses", "method": {"name": "r²SCAN without spin–orbit coupling or phonons, as the bare bands' conductivity masses, averaged over each edge's carriers at 300 K", "program": "The DFT code and BoltzTraP2 26.3.1", "known_error": "Without spin–orbit coupling, masses in compounds of Tl, Pb, Bi, Po or At can be far off, and in our tests on two lead chalcogenides were about four times the measured ones or more."}, "notes": ["A carrier's mass is the harmonic mean over directions.", "The distance to the next band is the least at one k-point, among the states within 0.1 eV of the edge.", "Spin–orbit coupling on its heavy atoms can change the masses markedly.", "Coordinates of k are in the reciprocal axes of the conventional cell.", "The remaining notes are on the crystal's structure and ground state.", "Without spin–orbit coupling, the gap in r²SCAN of a halide of Tl or Pb is typically about 10% too narrow.", "With spin–orbit coupling a gap in r²SCAN is usually too narrow, so it needn't be nearer the real one than the gap without."], "caution": "Some of these results are doubtful; see the notes after them.", "values": {"electron_mass_mₑ": 0.79, "electron_masses_by_direction_mₑ": {"along b": 0.68, "at 13° from a": 0.72, "at 13° from the normal to the ab plane": 1.0}, "electron_density_of_states_mass_mₑ": 2.2, "effective_density_of_conduction_states_at_300_K_per_cm3": 7.9e+19, "conduction_bottom_at": "near k = (0.53, 0.54, −0.14)", "distance_to_the_next_conduction_band_eV": 0.39, "hole_mass_mₑ": 1.7, "hole_masses_by_direction_mₑ": {"at 7° from a": 0.88, "along b": 1.8, "at 7° from the normal to the ab plane": 26}, "hole_density_of_states_mass_mₑ": 4.9, "effective_density_of_valence_states_at_300_K_per_cm3": 2.7e+20, "valence_top_at": "zone-boundary point k = (1, 0, −1)", "distance_to_the_next_valence_band_eV": 0.0}, "structure": {"cell": {"a": 8.971, "b": 6.541, "c": 7.754, "beta": 137.04}, "sites": [["Tl", "4e", 0, 0.0861, 0.25], ["H", "8f", 0.0985, 0.3733, 0.7213], ["F", "4e", 0, 0.504, 0.25], ["F", "8f", 0.183, 0.272, 0.7194]], "relaxed_in": "r²SCAN", "starting_structure": "a calculated one from the Alexandria database"}, "ground_state": {"method": "r²SCAN", "program": "dft", "energy_above_hull_meV_per_atom": 2, "magnetic_order": "none"}, "notes_on_the_results": {"notes": ["HSE06 puts the conduction bottom at zone-boundary point k = (1, 0, −1), so the electrons' masses may differ from these.", "A check of the slopes at some points suggests that the interpolation makes the holes about 8% too light.", "The remaining notes are on the crystal's structure and ground state.", "The crystal's relaxation moved far from the starting structure."]}, "run_times": {"this_property": ["r²SCAN single point with band energies, 2 runs (12 atoms, 60 k-points): 5 s (bands at 1 k-point) and 13 s (bands at 95 k-points) on 4 vCPUs.", "r²SCAN single point with band energies, 4 runs (12 atoms, 60 k-points): from 9 s (bands at 284 k-points) to 11 s (bands at 320 k-points) on 16 vCPUs (AMD EPYC), summing to 38 s.", "BoltzTraP2, band interpolation and Boltzmann transport (12 atoms, 4 bands, 599 irreducible k-points): 7 s on 4 vCPUs (Intel Xeon).", "Together these used 12 vCPU-minutes."]}}